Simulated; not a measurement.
{"step": "CH3OH* → CH3O* + H*", "face": "hexagonal MoSi₂(10-11)", "about": "Part of a network of reactions for the thermal atomic layer deposition of MoSi2 on itself. The slab was cut from the crystal at rev-vdW-DF2's lattice (a = 4.612, c = 6.600 Å), and is 6.8 Å thick, with its lowest 45% of atoms held and Si outermost. In rev-vdW-DF2 it had the lowest surface energy, by only 0.7%, of 24 endings of 6 low-index faces that aren't polar, each in its smallest cell, at chemical potentials midway between those of the film's equilibria with its two neighbouring solids. In rev-vdW-DF2's tests of this slab with Cl, CO and an adatom, a finer k-mesh than the energies' moved an energy of adsorption by up to 0.02 eV (1.5%), a wider cell (where the site was the same) by 0.02 eV (1.3%), and more held layers by 0.03 eV (2.0%), where the percentages are of those energies' mean size. The solid MoSi2 of a cycle's reactions is the usual form, against which this one's static energy is +0.028 eV an atom in rev-vdW-DF2. The film is taken to be this form of the crystal, though it may grow in another, or be amorphous.", "method": "Plane-wave PAW DFT in our DFT code. rev-vdW-DF2 made the structures and vibrations, from starts that learned potentials proposed, and r²SCAN+rVV10, optB88-vdW and RPBE are single points on those structures. optB88-vdW is close kin to rev-vdW-DF2, so their agreement shows little, and RPBE has no dispersion, so it binds large fragments too weakly. A star marks what is adsorbed. Each fragment is alone in its cell on a clean face, where a film that grows is crowded and rough. Energies are electronic, with no zero-point energy unless they say so. The slab is Mo18Si42, with its lowest 27 atoms held, in a cell of 1.07 nm² by 22.5 Å, with a dipole correction. Its k-mesh is 2×2 shifted for structures and 3×3 for energies, which are extrapolated from a Gaussian smearing of 0.2 eV. Each energy had a search for lower electronic states. rev-vdW-DF2's also tested for a magnet, and the other methods have spin only where it found one. Wavenumbers are with the slab held still, so by the reduced mass the stretch of a bond to one of its atoms is too low, by up to about half where that atom is much the lighter. Reactants and products are each at their lowest found, and apart, from runs that aren't among those timed here. Free molecules and solids were relaxed in rev-vdW-DF2 too, in cells and meshes of their own, and each method has one cutoff for them and the slab. Atoms count as bonded within 1.22 times the sum of their covalent radii plus 0.1 Å, and hollows of different stacking aren't told apart.", "search": "The learned potential PET-MAD began 18 scans and 40 guesses with the bonds half made, and refined the lowest, which it also tried at 24 other places. Another learned potential climbed from 32 copies of the lowest tops. DFT tried 3 of the lowest paths, and a lower one may exist. Moves between sites and conformers are taken to be faster than the step. One calculator jumped between all these structures, which is the likely cause of any warning on its trajectory's energy.", "known_errors": ["Against 15 barriers of small molecules on Ru, Rh, Ir and NiAl, derived from measurements (three are those of functionals that match molecular beams, one of them RPBE), the mean absolute error was 0.41 eV (46% of the mean size) in rev-vdW-DF2, 0.50 (55%) in r²SCAN+rVV10, 0.35 (39%) in optB88-vdW and 0.16 (18%) in RPBE. On average rev-vdW-DF2 put the 7 from the gas 0.56 eV (77%) too low, the 5 splittings on the surface 0.29 eV (31%) too low and the 3 recombinations 0.28 eV (22%) too high. In rev-vdW-DF2, 29 differences between them of over 0.2 eV (0.87 on average) were 58% off, and 86% had the right sign. So rev-vdW-DF2 missed our pass mark (0.2 eV and 25%, with differences under 50% off and 85% right in sign). RPBE met it. Trends between faces are barely tested. No measured case had a halogen, a precursor or a large ligand, or was on Mo or a silicide.", "A random 162 steps were searched again on PET-MAD alone, about three times as hard and from another seed. In rev-vdW-DF2 its top was over 0.1 eV lower (about 14% of a typical barrier) in 24, and that much higher in 11. Only 10 of the lower ones were converged saddles that lead to the products, and those were at most 0.5 eV lower.", "As a test of the program alone, VASP made r²SCAN+rVV10 single points on the same structures for 1099 steps of smaller fragments without spin. Its barriers differed from our DFT code's by a mean 0.004 eV (0.6% of their mean size), and by at most 0.03."], "outcome": "The top is a saddle that was converged on DFT's forces, with a negative curvature along its mode. DFT relaxations from its two sides gave the structures before and after it. Those could stop at 0.05 eV/Å, so either may be a shelf and no true minimum.", "top_above_the_reactants_eV": {"rev-vdW-DF2": 0.37, "r²SCAN+rVV10": 0.37, "optB88-vdW": 0.38, "RPBE": 0.45, "range": "0.08 eV, 20% of their mean size (0.01 eV without RPBE)"}, "top_above_the_free_molecule_eV": {"rev-vdW-DF2": -0.26, "r²SCAN+rVV10": -0.36, "optB88-vdW": -0.26, "RPBE": 0.41, "range": "0.77 eV, 239% of their mean size (0.10 eV without RPBE)", "signs": "differ, but only by RPBE's"}, "reaction_energy_eV": {"rev-vdW-DF2": -1.17, "r²SCAN+rVV10": -1.35, "optB88-vdW": -1.25, "RPBE": -0.93, "range": "0.42 eV, 36% of their mean size (0.18 eV without RPBE)", "signs": "agree"}, "rates": {"about": "By transition-state theory, at kT/h over the highest in free energy of the top and the two sides, with no tunnelling, diffusion or count of equivalent paths. Where two fragments meet, a constant is per site, and is to be multiplied by both coverages. The adsorbate's atoms vibrate harmonically on a rigid slab, with imaginary modes and those under 50 cm⁻¹ raised to that, which understates the entropy of what is loosely bound.", "°C": [200, 300, 400], "forward": {"rev-vdW-DF2_zero_point_change_to_the_top_eV": -0.18, "rev-vdW-DF2_prefactor_over_the_top_at_300_°C_per_s": "3.7e+12", "log10_rate_constant_per_s": {"rev-vdW-DF2": [10.6, 11.0, 11.3], "r²SCAN+rVV10": [10.6, 11.0, 11.2], "optB88-vdW": [10.5, 10.9, 11.2], "RPBE": [9.7, 10.3, 10.7], "range": [0.9, 0.7, 0.6], "range_without_RPBE": [0.1, 0.1, 0.1]}}, "backward": {"rev-vdW-DF2_zero_point_change_to_the_top_eV": -0.08, "rev-vdW-DF2_prefactor_over_the_top_at_300_°C_per_s": "1.1e+13", "log10_rate_constant_per_s": {"rev-vdW-DF2": [-2.6, 0.2, 2.2], "r²SCAN+rVV10": [-4.5, -1.4, 0.8], "optB88-vdW": [-3.5, -0.6, 1.5], "RPBE": [-0.8, 1.6, 3.4], "range": [3.7, 3.0, 2.6], "range_without_RPBE": [1.9, 1.6, 1.4]}}, "from_the_gas": {"about": "Of an ideal gas that is trapped at every collision, and then either leaves or takes this step, on 15 sites a nm².", "collisions_per_site_and_s_at_10_Pa": [14000.0, 13000.0, 12000.0], "log10_chance_per_collision": {"rev-vdW-DF2": [-0.2, -0.6, -0.9], "r²SCAN+rVV10": [0.0, -0.1, -0.3], "optB88-vdW": [-0.3, -0.6, -0.9], "RPBE": [-6.9, -6.3, -5.8], "range": [6.9, 6.2, 5.5], "range_without_RPBE": [0.3, 0.5, 0.6]}}}, "in_rev-vdW-DF2": {"apart": {"CH3OH*": "O to 1 Si", "CH3O*": "O to 1 Mo and 1 Si", "H*": "H to 1 Mo and 1 Si"}, "along_the_path": {"before": {"eV_against_the_top_on_the_structures_mesh": -0.37, "parting_O5–H6_Å": 0.99, "bonded": "O to 1 Si"}, "top": {"eV_against_the_top_on_the_structures_mesh": 0.0, "parting_O5–H6_Å": 1.32, "bonded": "O to 1 Si; H to 1 Si"}, "after": {"eV_against_the_top_on_the_structures_mesh": -0.99, "parting_O5–H6_Å": 2.53, "bonded": "O to 1 Si; H to 1 Mo and 1 Si"}}, "at_the_top": {"bonds_to_the_slab_Å": {"O5–Si(s)": [1.79], "H6–Si(s)": [1.83]}, "own_bonds_Å": {"C1–H2": 1.1, "C1–H3": 1.1, "C1–H4": 1.1, "C1–O5": 1.45}, "bader_charge_e": -0.56, "bader_charges_e": {"C1": 0.43, "H2": 0.03, "H3": 0.04, "H4": 0.04, "O5": -1.23, "H6": 0.14}, "work_function_eV": {"clean": 5.07, "with_it": 4.59}, "largest_move_of_a_slab_atom_Å": 0.13, "wavenumbers_cm-1": "1226i 89 100 110 222 299 454 770 948 994 1130 1146 1404 1426 1435 2933 3013 3044", "structure_Å": "C1 0.00 0.00 2.11; H2 0.39 0.99 1.82; H3 0.81 -0.74 2.09; H4 -0.46 0.04 3.10; O5 -1.02 -0.42 1.18; H6 -1.90 0.47 0.77; Si(s) -0.76 -0.88 -0.53; Si(s) -2.20 2.11 0.01"}}, "notes": ["No barrier was sought between the gas and its adsorbed state."], "run_times": ["a search for a fragment's poses with the learned potential PET-MAD (66 atoms): 167 s on 16 vCPUs (Intel Xeon).", "a search for a step's saddles with the learned potential PET-MAD (66 atoms): 578 s on 16 vCPUs (AMD EPYC).", "rev-vdW-DF2 search for a saddle and its ends in our DFT code, with the learned potential PET-MAD choosing the steps (66 atoms): 520 s on 16 vCPUs (AMD EPYC).", "rev-vdW-DF2 relaxation of a slab in our DFT code (60 atoms): 35 s on 16 vCPUs (Intel Xeon).", "rev-vdW-DF2 single point on a slab in our DFT code, with a search for lower electronic states, 3 runs (60 to 66 atoms): 17 to 202 s each on 16 vCPUs (AMD EPYC).", "r²SCAN+rVV10 single point on a slab in our DFT code, with a search for lower electronic states, 2 runs (60 to 66 atoms): 61 to 80 s each on 16 vCPUs (AMD EPYC).", "optB88-vdW single point on a slab in our DFT code, with a search for lower electronic states, 2 runs (60 to 66 atoms): 34 to 101 s each on 16 vCPUs (Intel Xeon).", "RPBE single point on a slab in our DFT code, with a search for lower electronic states, 2 runs (60 to 66 atoms): 34 to 40 s each on 16 vCPUs (Intel Xeon).", "searches for saddles and their ends with a learned potential, and not DFT (66 atoms): 17 s on one shared H100.", "rev-vdW-DF2 force constants of an adsorbate by finite differences in our DFT code (66 atoms): 579 s on 16 vCPUs (AMD EPYC)."]}